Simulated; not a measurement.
{"formula": "Ba2Sr6Cu5Co3O24", "space_group": "P2", "property": "Bader charges", "method": {"name": "r²SCAN+U (U = 2.3 eV on Co), with Bader's analysis of the density", "program": "our DFT code", "known_error": "In our tests on over 100 crystals, our DFT code's and VASP's mean charges of an element differed by 0.01 e in the median, and by about 0.3 e at most, in perchlorates, where our DFT code's match a calculation with all the electrons."}, "notes": ["Sites are numbered by element in the order of the structure's list, and are given only where an element's atoms differ by 0.05 e or more.", "A Bader charge is not an oxidation state: in a salt it's usually smaller, and in an alloy it also counts how the atoms share the space.", "Our own script averages the atoms' charges, and gives any maximum of the density on a bond between two like atoms of a non-metal or metalloid to those atoms.", "Electrons between the atoms, as in an electride, count as an atom's unless the density has a maximum there.", "The remaining notes are on the crystal's structure and ground state.", "r²SCAN+U can choose the wrong magnetic order, or give one to a crystal that really has none."], "caution": "The crystal's structure or ground state is in some doubt; see the notes after the results.", "structure": {"cell": {"a": 7.731, "b": 7.719, "c": 7.729, "beta": 90.05}, "sites": [["Ba", "2e", 0.2469, -0.0008, 0.752], ["Sr", "2e", 0.2431, 0.5045, 0.7539], ["Sr", "2e", 0.2448, 0.5039, 0.2471], ["Sr", "2e", 0.2444, 0.9972, 0.2466], ["Cu", "1a", 0, 0.2522, 0], ["Cu", "1a", 0, 0.7501, 0], ["Cu", "1b", 0, 0.2518, 0.5], ["Cu", "1b", 0, 0.7498, 0.5], ["Cu", "1c", 0.5, 0.7508, 0], ["Co", "1c", 0.5, 0.2553, 0], ["Co", "1d", 0.5, 0.2544, 0.5], ["Co", "1d", 0.5, 0.7488, 0.5], ["O", "1a", 0, 0.0008, 0], ["O", "1a", 0, 0.5015, 0], ["O", "1b", 0, 0.0023, 0.5], ["O", "1b", 0, 0.4995, 0.5], ["O", "1c", 0.5, 0.0056, 0], ["O", "1c", 0.5, 0.4993, 0], ["O", "1d", 0.5, 0.5118, 0.5], ["O", "1d", 0.5, 0.9879, 0.5], ["O", "2e", 0.0035, 0.2595, 0.2518], ["O", "2e", 0.0047, 0.744, 0.2496], ["O", "2e", 0.2503, 0.7445, 0.0041], ["O", "2e", 0.2491, 0.7455, 0.4976], ["O", "2e", 0.2488, 0.256, 0.0044], ["O", "2e", 0.2663, 0.2551, 0.4956], ["O", "2e", 0.4967, 0.7464, 0.2526], ["O", "2e", 0.5, 0.2561, 0.2375]], "relaxed_in": "r²SCAN+U (U = 2.3 eV on Co)", "starting_structure": "a calculated one from the Materials Project"}, "values": {"mean_charges_e": {"Ba": 1.58, "Sr": 1.64, "Cu": 1.42, "Co": 1.78, "O": -1.06}, "charges_of_unlike_sites_e": {"Co1": 1.81, "Co2": 1.72, "Co3": 1.81, "O1": -1.08, "O2": -1.04, "O3": -1.08, "O4": -1.04, "O5": -1.07, "O6": -1.03, "O7": -1.05, "O8": -1.07, "O9": -1.06, "O10": -1.06, "O11": -1.07, "O12": -1.06, "O13": -1.06, "O14": -1.05, "O15": -1.05, "O16": -1.06}, "mean_basin_volumes_Å3": {"Ba": 19.4, "Sr": 15.1, "Cu": 7.2, "Co": 6.8, "O": 11.5}}, "ground_state": {"method": "r²SCAN+U", "program": "our DFT code", "energy_above_hull_meV_per_atom": 139, "magnetic_order": "ferrimagnetic", "kind_of_order_is_decided_in_this_method": false}, "notes_on_the_results": {"notes": ["The remaining notes are on the crystal's structure and ground state.", "In its magnetic order, a distortion shifts atoms by up to 0.03 Å, which is averaged out in the structure that is given.", "The crystal comes out as a metal with its U, which suits insulators: a U favours moments, and an order of charges or orbitals that would open a gap can be missed."]}, "run_times": {"this_property": ["Our DFT code, r²SCAN+U single point with Bader charges (80 atoms, 100 k-points, spin-polarised): 13 min on 32 vCPUs (AMD EPYC)."]}}